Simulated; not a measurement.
{"formula": "Li2BaSiO4", "space_group": "P6_3cm", "property": "dielectric response", "method": {"name": "r²SCAN perturbation theory, at 0 K", "program": "dft", "known_error": "In our tests against measurements, in r²SCAN, electronic permittivities of main-group and closed-shell compounds were typically 4% too high (65 crystals), and static ones under 20 were 4% off (85, mostly measured at room temperature)."}, "notes": ["The indices and the reflectance, at normal incidence, hold well below the gap and above the vibrations, and the polarisability is by Clausius and Mossotti's relation. A single permittivity is a mean over directions, and the single index and the reflectance follow from the mean electronic permittivity. The principal indices are listed lowest first, and the birefringence is their spread.", "Tensors have x along a and y in the plane of a and b, and a Born tensor is that of the atom at its site's listed position, with a row for each direction of the field. An element's sites are numbered in the structure's order.", "The listed frequencies are harmonic, at Γ and transverse, with each degenerate set given once. Stability away from Γ wasn't calculated.", "The static permittivity is for a cell that keeps its shape, so it leaves out any part from a piezoelectric strain.", "The remaining notes are on the crystal's structure and ground state.", "The gap in r²SCAN is typically 20 to 30% too narrow, by our tests."], "values": {"static_permittivity": 12.3, "electronic_permittivity": 2.92, "ionic_permittivity": 9.42, "refractive_index": 1.71, "principal_refractive_indices": [1.706, 1.706, 1.71], "birefringence": 0.003, "reflectance_below_the_gap": 0.068, "electronic_polarisability_Å3_per_formula_unit": 9.32, "static_permittivity_tensor": [[13.5, 0, 0], [0, 13.5, 0], [0, 0, 10.1]], "electronic_permittivity_tensor": [[2.91, 0, 0], [0, 2.91, 0], [0, 0, 2.92]], "born_charges_e": [{"site": "Li1", "mean": 1.02, "tensor": [[1.01, 0, -0.03], [0, 1.06, 0], [0.06, 0, 1.0]]}, {"site": "Li2", "mean": 0.99, "tensor": [[1.05, 0, 0.13], [0, 0.96, 0], [0.1, 0, 0.96]]}, {"site": "Ba", "mean": 2.69, "tensor": [[2.4, 0, 0.07], [0, 3.08, 0], [0.11, 0, 2.59]]}, {"site": "Si1", "mean": 2.76, "tensor": [[2.75, 0, 0], [0, 2.75, 0], [0, 0, 2.77]]}, {"site": "Si2", "mean": 2.83, "tensor": [[2.69, 0.09, 0], [-0.09, 2.69, 0], [0, 0, 3.12]]}, {"site": "O1", "mean": -1.77, "tensor": [[-1.54, 0, 0], [0, -1.54, 0], [0, 0, -2.23]]}, {"site": "O2", "mean": -2.07, "tensor": [[-1.84, -0.01, 0], [0.01, -1.84, 0], [0, 0, -2.52]]}, {"site": "O3", "mean": -1.83, "tensor": [[-2.28, 0, 0.26], [0, -1.69, 0], [0.26, 0, -1.53]]}, {"site": "O4", "mean": -1.86, "tensor": [[-1.59, 0.08, -0.16], [0.03, -2.18, 0.3], [-0.11, 0.26, -1.8]]}], "infrared_active_frequencies_cm-1": [53, 58, 91, 112, 148, 174, 197, 207, 222, 230, 250, 267, 284, 303, 354, 372, 390, 400, 429, 443, 454, 468, 482, 493, 510, 538, 548, 550, 561, 627, 776, 842, 863, 895, 909, 914, 942], "permittivity_that_each_adds": [0.58, 2.89, 0.41, 1.67, 0.9, 0.02, 0.35, 0.09, 0.26, 0.0, 0.0, 0.11, 0.22, 0.0, 0.13, 0.56, 0.0, 0.02, 0.01, 0.18, 0.03, 0.06, 0.02, 0.0, 0.14, 0.0, 0.08, 0.03, 0.16, 0.03, 0.01, 0.01, 0.0, 0.22, 0.03, 0.12, 0.02], "other_optical_frequencies_cm-1": [40, 54, 62, 63, 82, 94, 106, 121, 126, 147, 152, 171, 175, 177, 195, 201, 208, 212, 230, 236, 253, 293, 298, 303, 337, 365, 383, 396, 408, 417, 458, 458, 461, 465, 482, 487, 493, 495, 515, 543, 561, 563, 566, 568, 599, 638, 799, 846, 860, 864, 876, 894, 900, 901, 918, 928, 986], "highest_polar_longitudinal_frequency_cm-1": 988}, "structure": {"cell": {"a": 8.101, "c": 10.581}, "sites": [["Li", "6c", 0.2262, 0, 0], ["Li", "6c", 0.2671, 0, 0.3615], ["Ba", "6c", 0.4265, 0, 0.6486], ["Si", "2a", 0, 0, 0.2327], ["Si", "4b", "1/3", "2/3", 0.4022], ["O", "2a", 0, 0, 0.391], ["O", "4b", "1/3", "2/3", 0.2481], ["O", "6c", 0.1926, 0, 0.1859], ["O", "12d", 0.2241, 0.4462, 0.9529]], "relaxed_in": "r²SCAN", "starting_structure": "a measured one from the Crystallography Open Database"}, "ground_state": {"method": "r²SCAN", "program": "dft", "energy_above_hull_meV_per_atom": 0, "magnetic_order": "none"}, "notes_on_the_results": {"notes": ["Of the 9.42 that the ions add to the mean permittivity, 2.89 comes from the vibration at 58 cm⁻¹ (kinetic energy 84% Ba and 11% O), 1.67 from that at 112 cm⁻¹ (45% Ba and 38% O) and 0.90 from that at 148 cm⁻¹ (41% Ba, 37% O and 16% Si). The lowest vibration that adds 0.1 or more is at 53 cm⁻¹ (96% Ba), and adds 0.58. The polar vibrations' mean frequency, weighted by what each adds and taken over inverse squares, is 85 cm⁻¹.", "The lowest optical vibration's kinetic energy is 82% Ba and 14% O, and the highest one's 54% O and 44% Si."]}, "run_times": {"this_property": ["r²SCAN DFPT Γ-point phonons, permittivity and Born charges with their ground state (48 atoms, 3×3×3 k-mesh, further k-points of its own for the field's response): 2.6 min on 16 vCPUs (Intel Xeon)."]}}